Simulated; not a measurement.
{"formula": "Sr3CaIr8", "space_group": "R3m", "property": "Bader charges", "method": {"name": "r²SCAN, with Bader's analysis of the density", "program": "our DFT code", "known_error": "In our tests on over 100 crystals, our DFT code's and VASP's mean charges of an element differed by 0.01 e in the median, and by about 0.3 e at most, in perchlorates, where our DFT code's match a calculation with all the electrons."}, "notes": ["A Bader charge is not an oxidation state: in a salt it's usually smaller, and in an alloy it also counts how the atoms share the space.", "Our own script averages the atoms' charges, and gives any maximum of the density on a bond between two like atoms of a non-metal or metalloid to those atoms.", "Electrons between the atoms, as in an electride, count as an atom's unless the density has a maximum there.", "The values leave out spin–orbit coupling."], "caution": "The crystal's structure or ground state is in some doubt; see the notes after the results.", "structure": {"cell": {"a": 5.417, "c": 26.524}, "sites": [["Sr", "3a", 0, 0, 0], ["Sr", "3a", 0, 0, 0.1253], ["Sr", "3a", 0, 0, 0.5001], ["Ca", "3a", 0, 0, 0.6247], ["Ir", "3a", 0, 0, 0.3123], ["Ir", "3a", 0, 0, 0.8125], ["Ir", "9b", 0.1655, 0.8345, 0.8972], ["Ir", "9b", 0.1681, 0.8319, 0.3945]], "relaxed_in": "r²SCAN", "starting_structure": "a calculated one from the Alexandria database"}, "values": {"mean_charges_e": {"Sr": 1.33, "Ca": 1.39, "Ir": -0.67}, "mean_basin_volumes_Å3": {"Sr": 15.7, "Ca": 12.3, "Ir": 20.7}}, "ground_state": {"method": "r²SCAN", "program": "our DFT code", "energy_above_hull_meV_per_atom": 50, "magnetic_order": "ferromagnetic", "kind_of_order_is_decided_in_this_method": false}, "notes_on_the_results": {"notes": ["The remaining notes are on the crystal's structure and ground state.", "The crystal's relaxation began in space group Cm with 12 atoms in the primitive cell, and ended within 0.03 Å of the higher symmetry of space group R3m.", "The magnetic order is undecided, since the lowest states are too close to rank with confidence. DFT often gives a metal weak moments that the real one lacks, so this one's may not be real.", "Spin–orbit coupling takes the ground state's density of states at the Fermi level from 0.64 to 0.95 per eV per atom. So large a change may come from a sharp peak, and is then unreliable.", "Spin–orbit coupling takes the ground state's largest spin moment from 0.25 to 0.08 μB."]}, "run_times": {"this_property": ["Our DFT code, r²SCAN single point with Bader charges (12 atoms, 405 k-points, spin-polarised): 71 s on 16 vCPUs (AMD EPYC)."]}}